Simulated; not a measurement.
{"formula": "Dy5Sb3", "space_group": "P6_3/mcm", "property": "orbital make-up of the electronic states", "method": {"name": "r²SCAN+rVV10, with Löwdin's projections of the states", "program": "our DFT code", "known_error": "In our tests on 61 crystals, our DFT code and VASP agreed within 0.05 eV on a centre and 1 point on a share nine times in ten, but another choice of orbitals often changes a share by 10 to 60% of itself, and typically moves a centre by 0.1 eV, or by 0.3 for an early metal's d and 0.7 for a metal's p."}, "notes": ["Our DFT code projects the states on free atoms' orbitals, made orthogonal by Löwdin's method, and our own script averages over energy, so counts and shares are approximate.", "A shell's centre is the mean energy of the middle 80% of its filled states, over all its element's atoms, and its marks are the means around their 10% and 90% points. Its count includes its share of the bonds, so a formally empty shell has one too.", "Energies are from the Fermi level, and states are counted down to −17 eV. A shell may have gaps between its marks, so its centre is a mean and needn't be a level. Weight in a distant band can pull a mark far out, and the centre too.", "Densities of states are of both spins, and are converged to about 5%, except beside narrow peaks and in dips. Those at the Fermi level are averaged over about 0.1 eV, so beside a steep edge they take in its tail.", "The rest of the states lies in shells that aren't named, such as most elements' outer s, or in no orbital, as between the atoms. Most metals' empty p shells aren't projected on, so their neighbours' counts and shares take in part of that weight.", "The d shell of Dy is wide enough to take in part of the neighbours' states, so its weight in the filled states and at the Fermi level can be too high.", "These states are calculated without spin–orbit coupling, which would split Sb 5p.", "The remaining notes are on the crystal's structure and ground state.", "Dy is calculated as trivalent, with its 4f electrons held in the core, so their moment and levels are left out. Its PAW file is pslibrary's, regenerated with an added f projector that was set by agreement with VASP.", "The ground state's values with spin–orbit coupling are our DFT code's without it, plus the changes that VASP finds in r²SCAN, since our DFT code can't add it with our PAW files that hold 4f electrons in the core."], "caution": "The crystal's structure or ground state is in some doubt; see the notes after the results.", "structure": {"cell": {"a": 8.915, "c": 6.239}, "sites": [["Dy", "4d", "1/3", "2/3", 0], ["Dy", "6g", 0.2479, 0, 0.25], ["Sb", "6g", 0.6123, 0, 0.25]], "relaxed_in": "r²SCAN+rVV10", "starting_structure": "a calculated one from the Materials Project"}, "values": {"filled_shells": {"Dy 5d": {"electrons_per_atom": 2.2, "centre_eV": -2.02, "lower_mark_eV": null, "upper_mark_eV": -0.2}, "Sb 5s": {"electrons_per_atom": 1.5, "centre_eV": -9.97, "lower_mark_eV": -10.6, "upper_mark_eV": -8.4}, "Sb 5p": {"electrons_per_atom": 3.7, "centre_eV": -3.24, "lower_mark_eV": -4.7, "upper_mark_eV": -2.0}}, "states_at_the_fermi_level_per_eV_per_atom": 0.68, "mean_states_per_eV_per_atom_in_ranges_from_the_fermi_level": {"−1.5 to 0 eV": 0.5, "−0.3 to 0 eV": 0.71, "0 to 0.3 eV": 0.59, "0 to 1.5 eV": 0.71}, "shares_at_the_fermi_level_percent": {"Dy 5d": 89, "Sb 5p": 5, "the rest": 6}, "states_at_the_fermi_level_per_eV_per_atom_of_its_element": {"Dy 5d": 0.96, "Sb 5s": 0.006, "Sb 5p": 0.083}}, "ground_state": {"method": "r²SCAN+rVV10", "program": "our DFT code", "energy_above_hull_meV_per_atom": 0, "magnetic_order_without_4f_moments": "antiferromagnetic", "kind_of_order_is_decided_in_this_method": false}, "notes_on_the_results": {"notes": ["Part of Dy 5d lies far down, among the s bands, which pull its lower mark down to −6.7 eV, so that isn't given as a value.", "Within 1.5 eV of the Fermi level the density of states, per eV and atom and averaged over about 0.1 eV, is highest (1.12) at +1.15 eV. Within 1.5 eV of the Fermi level it is lowest (0.033) at −1.35 eV.", "The remaining notes are on the crystal's structure and ground state.", "Learned potentials relaxed some other structures of this formula and put them higher, and DFT didn't calculate them, so one may still be lower.", "The magnetic order is undecided, since the lowest states are too close to rank with confidence. DFT often gives a metal weak moments, outside its 4f shells, that the real one lacks, so this one's may not be real."]}, "run_times": {"this_property": ["Our DFT code, r²SCAN+rVV10 single point with density of states (16 atoms, 150 k-points, 891-point k-mesh for the density of states, spin-polarised): 2.4 min on 16 vCPUs (AMD EPYC)."]}}